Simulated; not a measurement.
{"formula": "Sc4In2O9", "space_group": "P-3c1", "property": "point defect", "of": {"defect": "Sc on In's site"}, "method": {"name": "r²SCAN supercell at one k-point, searched from several starting structures in PBEsol, corrected for its size, and set against HSE06's band edges", "program": "VASP 6.6.1, with our DFT code for the band edges and the permittivity, and pydefect 0.10.1 for the correction"}, "notes": ["Charges from +2 to −2 were calculated, in a supercell of 120 atoms whose images lie 10.8 Å apart. There, at one mean-value k-point, away from Γ, VASP relaxed 17 defect structures with PBEsol, and then, with r²SCAN, the best at each charge that the defect held. A relaxation stops, often at its first step in the second functional, once it is predicted to gain under 4 meV more in the first or 8 meV in the second, and that gain is counted. One that runs out of steps may have up to 50 meV left. The size correction (after Kumagai and Oba) uses a static permittivity of 15.8 to 17.3 by axis.", "Where Sc has a partly filled d or f shell, its levels are less sure, since r²SCAN misplaces such a shell.", "An electron that might trap itself beside it wasn't sought. Only the nearest neighbours are listed, so longer bonds may be left out. HSE06 often makes so wide a gap too narrow, by a few tenths of an eV or, in the widest, by over 2 eV, so levels may lie further from one edge or both than is given, and one just inside the true gap may be missed. The edges' error also passes into the formation energies of charged states, and of those with a shallow or localised carrier.", "The remaining notes are on the crystal's structure and ground state.", "The gap in r²SCAN is typically 20 to 30% too narrow, by our tests."], "caution": "Some of these results are doubtful; see the notes after them.", "structure": {"cell": {"a": 5.382, "c": 14.412}, "sites": [["Sc", "4d", "1/3", "2/3", 0.022], ["Sc", "4d", "1/3", "2/3", 0.3116], ["In", "4c", 0, 0, 0.1426], ["O", "6f", 0.3069, 0, 0.25], ["O", "12g", 0.0339, 0.3764, 0.9177]], "relaxed_in": "r²SCAN", "starting_structure": "a calculated one from the Alexandria database"}, "values": {"host_band_gap_eV": 5.43, "stable_charges": [0], "further_charges_may_be_stable": true, "transition_levels": [], "formation_energy_with_fermi_level_at_valence_band_top_eV": {"0": -0.07}, "formation_energy_with_fermi_level_in_mid_gap_eV": -0.07, "growth_for_these_energies": {"favours_the_defect": "most", "chemical_potentials_from_elements_at_0_K_eV": {"Sc": -5.02, "In": 0.0}, "in_equilibrium_with": ["the phases into which the crystal would decompose, in its place", "solid In₂O₃ from the Materials Project", "solid Sc₂O₃ from the Materials Project"]}}, "ground_state": {"method": "r²SCAN", "program": "our DFT code", "energy_above_hull_meV_per_atom": 45, "magnetic_order": "none"}, "notes_on_the_results": {"notes": ["Aligned by the mean electrostatic potential, HSE06's valence-band top lies 0.68 eV below r²SCAN's, and its conduction-band bottom 0.30 eV above r²SCAN's, whose gap is 4.44 eV with the supercell's settings. Unless it is said below, a deep level stays put while those edges move, so its depth changes by that edge's shift.", "At a charge of 0, it has 6 O at 2.08 to 2.22 Å, where In had 6 O at 2.13 to 2.26 Å. At a charge of −2, it has 6 O at 2.06 to 2.23 Å, where In had 6 O at 2.13 to 2.26 Å. At a charge of +1 the defect has the localised hole. 69% of its orbital is on one O. The O's 4 bonds to Sc, of 2.08 to 2.21 Å, lengthen by between 0.09 and 0.15 Å.", "These energies put the crystal 45 meV per atom above its competing phases of other formulas, so it is taken as level with them, which narrows the chemical potentials' range or fixes them.", "The following capture's numbers are only for information, and aren't settled, since the energy of one of its two charges isn't. At a charge of +1 the defect can capture an electron from the conduction-band bottom, which frees 4.99 eV. The atoms then move, by 2.1 amu^½ Å in mass-weighted distance, and give 0.99 eV to phonons, so the emission peaks at 4.00 eV. Of that relaxation, 0.26 eV is the correction for the cell's size, mostly for the ions' polarisation beyond it. The motion and its forces are only those within the cell. By the forces that set off that motion, the phonons' mean energy is 58 meV, and so the Huang–Rhys factor is 17. That makes the band 0.56 eV wide at half its height in the cold, and 0.63 eV at 300 K. The two states' parabolas cross 4.1 eV up, which is the classical barrier to capture without light. Any error in HSE06's gap passes into these energies.", "These further numbers aren't settled. With a calculated band mass of 3.2 free-electron masses, a hydrogen-like model would bind the hole at a charge of −1 by roughly 0.65 eV, though it doesn't hold for so tight an orbit.", "At a charge of −2, but for the move of the conduction-band bottom to HSE06's, electrons are bound hardly more deeply than in the perfect crystal, if at all, and may lie on the host. So that charge isn't counted. A hole traps itself beside it by 0.44 eV, and in the perfect crystal by 0.41 eV, so the defect hardly binds it, and the energy and levels at a charge of +1 aren't counted. Whether a charge more negative than 0 is stable isn't known, since that turns on an energy that this method can't give.", "These numbers aren't settled, and are only for information. With the Fermi level at the valence-band top, the formation energy came out at 0.36 eV at a charge of +2, −0.51 eV at +1 and 10.15 eV at −2. A localised carrier's energy is from an orbital of the distorted cell without it, and moves with its band edge from r²SCAN to HSE06. Counted from the valence-band top, the runs put the level (+1/0) at 0.44 eV and the level (0/−2) at 5.11 eV.", "O₂ is taken as no richer than at 1000 K and 1 bar, and all else is at 0 K. When neutral it costs about nothing, so it mixes freely with the host."], "on_the_method": {"known_error": "This sort of defect wasn't checked systematically, but donors' levels deeper than 0.1 eV were 0.4 eV from measured ones on average, and anion vacancies' 0.6 eV; formation energies were 0.5 eV off for Schottky and Frenkel pairs, nearly all in halides, and a like calculation of neutral oxygen vacancies was 0.8 eV off."}}, "run_times": {"this_property": ["Our DFT code, r²SCAN single point (30 atoms, 36 k-points): 14 s on 4 vCPUs (Intel Xeon).", "Our DFT code, HSE06 single point (30 atoms, 36 k-points): 87 s on 16 vCPUs (AMD EPYC).", "Our DFT code, r²SCAN single point with band energies (30 atoms, 72 k-points, bands at 4 k-points): 19 s on 4 vCPUs (AMD EPYC).", "Our DFT code, r²SCAN DFPT Γ-point phonons, permittivity and Born charges with their ground state (30 atoms, 36 k-points, further k-points of its own for the field's response): 64 s on 16 vCPUs (AMD EPYC).", "pydefect, finite-size charge corrections, 20 runs: 2 to 6 s each on 4 vCPUs, summing to 56 s.", "Its runs, timed or not, include those on the perfect crystal, and any on an element, but not those behind its hull of competing phases."]}}